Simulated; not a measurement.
{"formula": "CuMnGeS4", "space_group": "Imma", "property": "magnetic ground state among collinear orders", "method": {"name": "r²SCAN", "program": "dft", "known_error": "On metals of V to Ni other than oxides and halides in our tests, it told rightly whether a magnet has a net moment or is an antiferromagnet in 82 of 96, made strong magnets' net moments 14% too large on average, and gave moments to 13 of 22 that have no magnetic order. Its competing phases and elements may have used any of our builds. Put on one zero, their energies agreed within 0.13 meV per atom in nine of ten, but about one magnetic run in fifty ended in another state."}, "notes": ["The moments are spins alone, and a site's is that within a sphere whose radius is about 0.4 of its atom's shortest bond.", "A label such as S1 counts that element's sites, in the structure's order.", "The polarisation is averaged over about 0.1 eV.", "Moments that are too large can reverse the polarisation's sign, as they do in iron.", "In our tests r²SCAN made most magnetic metals' net moments too large, a few by over half. A weak moment can be several times too large, and even a large one may not be real.", "Without a U, r²SCAN can turn an insulating sulfide or selenide with moments into a metal, as r²SCAN did GaV₄S₈ in our tests, though most such metals had no gap in HSE06 either."], "caution": "Some of these results are doubtful; see the notes after them.", "values": {"magnetic_order": "ferromagnetic", "kind_of_order_is_decided_in_this_method": true, "net_moment_μB_per_formula_unit": 3.45, "magnetisation_T": 0.32, "site_moments_μB": {"Cu": -0.08, "Mn": 3.54, "S1": -0.06, "S2": -0.05}, "spin_polarisation_at_fermi_level_percent": 31, "list_of_orders": [{"order": "parallel spins", "energy_meV_per_magnetic_atom": 0}, {"order": "spins opposed in none of the Mn–Mn pairs at 3.53 Å, 1/4 at 6.08 Å and half at 7.10 Å", "energy_meV_per_magnetic_atom": 32}, {"order": "spins opposed in all of the Mn–Mn pairs at 3.53 Å, all at 6.08 Å and none at 7.10 Å", "energy_meV_per_magnetic_atom": 55}, {"order": "spins opposed in none of the Mn–Mn pairs at 3.53 Å, half at 6.08 Å and all at 7.10 Å", "energy_meV_per_magnetic_atom": 61}]}, "structure": {"cell": {"a": 7.064, "b": 7.102, "c": 9.876}, "sites": [["Cu", "4e", 0, 0.25, 0.6307], ["Mn", "4c", 0.25, 0.25, 0.25], ["Ge", "4a", 0, 0, 0], ["S", "8h", 0, 0.0142, 0.2433], ["S", "8i", 0.2409, 0.25, 0.0081]], "relaxed_in": "r²SCAN", "starting_structure": "a calculated one from the Alexandria database"}, "ground_state": {"method": "r²SCAN", "program": "dft", "energy_above_hull_meV_per_atom": 52}, "notes_on_the_results": {"notes": ["By their coarse meshes of k-points, the list's energies can be several meV off.", "This is the lowest state found from 11 collinear starts. The list's distances and energies, per Mn, are from rougher runs with fewer k-points, on the structure relaxed from parallel spins. With the two compared states relaxed and with the full k-points, the best other state (spins opposed in all of the pairs at 3.53 Å, all at 6.08 Å and none at 7.10 Å) lies 25 meV per Mn higher. The list leaves out further states, from +80 up.", "The best other state, which lay at +55 meV per Mn in the rougher runs, has relaxed into a structure that differs from the ground state's by a strain of up to 4.2% and shifts of up to 0.06 Å. A start with parallel spins that is relaxed from there reaches no clearly lower form."]}}